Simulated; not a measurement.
{"conductor": "Mo (bcc)", "space_group": "Im-3m (229)", "shape": "a free-standing (100) film", "atoms_in_the_bare_cut's_repeat": "Mo3", "nominal_thickness_nm_at_r²SCAN's_lattice": 0.47, "series": ["The (100) films of Mo (bcc)"], "about": "The ballistic conductance counts the channels that are open along the current, with the atoms at rest. It's the most that this perfect periodic structure could pass, with ideal contacts, and isn't a resistivity: a real line conducts far less once it's longer than a mean free path, and roughness can scatter its surface's states most.", "method": "Plane-wave PAW DFT in VASP, in r²SCAN, PBEsol and RPBE, at 450 eV, with the datasets Mo_pv, about 15 Å of vacuum and no dipole correction. The structure is r²SCAN's, and in PBEsol and RPBE it's scaled evenly to that method's own bulk volume, without being relaxed again. The self-consistent run, which gives the work function, has a Gaussian smearing of 0.06 eV, and k-points that span 60 Å or more. In its fixed potential we took the bands and their slopes at 952 k-points in r²SCAN, on a mesh that is 3 times as fine near the Fermi level. Our own script then continued each level linearly across its cell of that mesh, found the chemical potential at 300 K, and averaged the number of open channels over the electrons' energies. The bulk's values are calculated likewise, along the same direction. The nominal thickness is that of a layer that holds the conductor's atoms at the bulk's mean volume for an atom. The excess energy is at 0 K, over as much of the bulk crystal as its atoms make. 1 fΩ m² is 10⁻¹⁵ Ω m², and one quantum is 77.5 µS.", "structure_found_by": "It's a flat cut through the crystal. It keeps r²SCAN's bulk lattice along its plane, in the shortest repeat. PBEsol relaxed all its atoms, both as cut and from a shaken start with no symmetry. The shaken one ended no lower, to within 4 meV, so r²SCAN then relaxed the other. Longer repeats and other packings weren't searched, so it needn't be the lowest form, and a real film might reconstruct or break up. r²SCAN's relaxation has 0.1 eV of smearing, and k-points that span 40 Å or more. With those it also tried a start with parallel moments and one with mixed signs. The cell is 0.187 eV lower with moments, so it was relaxed again with them, and the other methods start from those. Each method's final run also started from larger moments, whose state is taken, with no further relaxation, if it's over 3 meV lower. Another magnetic order may be lower still.", "tests": "Our sums gave free electrons' exact conductance within 1% in one, two and three dimensions, but they can miscount at a node or a small gap, usually upwards, unless the mesh there is very fine. Several metals' bulk conductances are within about 1% of those that a second code, our DFT code, gave by another method, and CoSi's and CuAl2's within 3%. A finer mesh moved most tested bulks' by at most about 1%. In seven films, of Cu, Ru, Mo, NiAl, MoP, CoSi and NbAs, a cutoff of 600 eV, 5 Å more vacuum, denser k-points or a finer mesh for the bands moved r²SCAN's conductance by at most 1.1%, its excess energy by 0.4% and its work function by 0.03 eV (0.7%). ", "lab_check": "The conductance hasn't been checked against measurements. The work functions missed our check, on 24 clean faces of ten elements, in films of 1.5 nm or more, against Derry, Kern and Worth's recommended values (as arXiv:1902.07811 quotes them). On average r²SCAN's were 0.28 eV (5.9%) off, PBEsol's 0.20 eV (4.2%) and RPBE's 0.41 eV (8.7%), mostly too low, where our mark was 5%. Their changes between faces were 38 to 43% off, against a mark of 35%, though about 89% had the right sign.", "doubts": ["Some of these results are doubtful; see the notes after them."], "results": {"r²SCAN": {"ballistic_conductance_along": {"[001]": {"in_quanta_of_2e2_over_h_per_nm_of_width": 7.97, "per_area_of_the_cross_section_per_fOhm_m2": 1.3, "the_bulk's_per_fOhm_m2": 1.23, "over_the_bulk's": 1.06, "quanta_with_the_chemical_potential_shifted_by_eV": {"-0.2": 9.24, "-0.1": 8.31, "+0.1": 7.87, "+0.2": 7.6}, "percent_in_the_up_spin": 67, "conductivity_over_the_bulk's_if_all_states_had_one_lifetime": 0.812}, "[011]": {"in_quanta_of_2e2_over_h_per_nm_of_width": 8.0, "per_area_of_the_cross_section_per_fOhm_m2": 1.31, "the_bulk's_per_fOhm_m2": 1.15, "over_the_bulk's": 1.14, "quanta_with_the_chemical_potential_shifted_by_eV": {"-0.2": 9.17, "-0.1": 8.36, "+0.1": 7.91, "+0.2": 7.68}, "percent_in_the_up_spin": 63, "conductivity_over_the_bulk's_if_all_states_had_one_lifetime": 0.812}}, "density_of_states_at_the_chemical_potential_per_eV_and_atom_of_the_conductor": 0.782, "the_bulk's_density_of_states": 0.543, "work_function_eV": 3.86, "excess_energy_eV_per_atom": 1.491, "excess_energy_per_nominal_surface_J_m2": 3.6, "moments_in_the_atoms'_spheres_muB": {"least": -0.38, "most": 1.1, "sum": 1.82}}, "PBEsol": {"lengths_scaled_by": 0.992, "ballistic_conductance_along": {"[001]": {"in_quanta_of_2e2_over_h_per_nm_of_width": 10.6, "per_area_of_the_cross_section_per_fOhm_m2": 1.74, "the_bulk's_per_fOhm_m2": 1.31, "over_the_bulk's": 1.33, "quanta_with_the_chemical_potential_shifted_by_eV": {"-0.2": 9.76, "-0.1": 10.3, "+0.1": 10.9, "+0.2": 12.0}, "percent_in_the_up_spin": 61, "conductivity_over_the_bulk's_if_all_states_had_one_lifetime": 0.783}, "[011]": {"in_quanta_of_2e2_over_h_per_nm_of_width": 9.89, "per_area_of_the_cross_section_per_fOhm_m2": 1.63, "the_bulk's_per_fOhm_m2": 1.23, "over_the_bulk's": 1.32, "quanta_with_the_chemical_potential_shifted_by_eV": {"-0.2": 9.61, "-0.1": 9.71, "+0.1": 10.2, "+0.2": 11.4}, "percent_in_the_up_spin": 61, "conductivity_over_the_bulk's_if_all_states_had_one_lifetime": 0.783}}, "density_of_states_at_the_chemical_potential_per_eV_and_atom_of_the_conductor": 1.55, "the_bulk's_density_of_states": 0.584, "work_function_eV": 4.06, "excess_energy_eV_per_atom": 1.541, "excess_energy_per_nominal_surface_J_m2": 3.78, "moments_in_the_atoms'_spheres_muB": {"least": -0.08, "most": 0.57, "sum": 1.06}}, "RPBE": {"lengths_scaled_by": 1.0062, "ballistic_conductance_along": {"[001]": {"in_quanta_of_2e2_over_h_per_nm_of_width": 8.78, "per_area_of_the_cross_section_per_fOhm_m2": 1.43, "the_bulk's_per_fOhm_m2": 1.25, "over_the_bulk's": 1.15, "quanta_with_the_chemical_potential_shifted_by_eV": {"-0.2": 9.63, "-0.1": 9.16, "+0.1": 9.32, "+0.2": 9.88}, "percent_in_the_up_spin": 64, "conductivity_over_the_bulk's_if_all_states_had_one_lifetime": 0.741}, "[011]": {"in_quanta_of_2e2_over_h_per_nm_of_width": 8.35, "per_area_of_the_cross_section_per_fOhm_m2": 1.36, "the_bulk's_per_fOhm_m2": 1.17, "over_the_bulk's": 1.16, "quanta_with_the_chemical_potential_shifted_by_eV": {"-0.2": 9.57, "-0.1": 9.0, "+0.1": 8.77, "+0.2": 9.44}, "percent_in_the_up_spin": 62, "conductivity_over_the_bulk's_if_all_states_had_one_lifetime": 0.741}}, "density_of_states_at_the_chemical_potential_per_eV_and_atom_of_the_conductor": 1.22, "the_bulk's_density_of_states": 0.602, "work_function_eV": 3.75, "excess_energy_eV_per_atom": 1.345, "excess_energy_per_nominal_surface_J_m2": 3.21, "moments_in_the_atoms'_spheres_muB": {"least": -0.18, "most": 0.8, "sum": 1.42}}, "PBEsol+SOC": {"no_result": "It's magnetic in PBEsol, and we added spin–orbit coupling only where there are no moments."}}, "agreement_on_the_conductance_per_area": {"[001]": {"range_across_methods_as_percent_of_their_mean": 29, "it_is": "above the bulk's in every method"}, "[011]": {"range_across_methods_as_percent_of_their_mean": 22, "it_is": "above the bulk's in every method"}}, "inside_the_film": {"about": "In r²SCAN. The shares of the conductance along [001] weigh each state by its projections on the atoms' spheres, which favour d orbitals.", "layers": 3, "spacings_of_the_top_layers_in_the_bulk_and_here_A": [[1.577, 1.431], [1.577, 1.431]], "percent_of_the_conductance_by_layer_from_the_top": [["Mo", 40.7], ["Mo", 18.5], ["Mo", 40.7]]}, "structure_in_r²SCAN": {"repeat_A": [[3.1541, 0.0, 0.0], [0.0, 3.1541, 0.0]], "currents'_directions": {"[001]": [1.0, 0.0, 0.0], "[011]": [0.707, -0.707, 0.0]}, "atoms_A": [["Mo", 0.0, 0.0, 7.669], ["Mo", 1.577, 1.577, 9.1], ["Mo", 0.0, 0.0, 10.531]], "their_moments_muB": [1.12, -0.39, 1.12]}, "notes_on_the_results": {"doubts": ["It has moments in r²SCAN, unlike the bulk in these runs. r²SCAN tends to overestimate a metal's moments, so they may be too large or spurious."]}, "run_times": ["r²SCAN relaxation of a bulk crystal, in VASP, 2 runs (1 atoms): 13 to 24 s each on 16 vCPUs (AMD EPYC).", "r²SCAN bands of a bulk crystal, in VASP (1 atoms): 185 s on 16 vCPUs (AMD EPYC).", "PBEsol relaxation of a bulk crystal, in VASP, 2 runs (1 atoms): 6 to 12 s each on 16 vCPUs (AMD EPYC).", "PBEsol bands of a bulk crystal, in VASP (1 atoms): 104 s on 16 vCPUs (AMD EPYC).", "RPBE relaxation of a bulk crystal, in VASP, 2 runs (1 atoms): 9 to 10 s each on 16 vCPUs (AMD EPYC).", "RPBE bands of a bulk crystal, in VASP (1 atoms): 79 s on 16 vCPUs (AMD EPYC).", "PBEsol bands with spin–orbit coupling of a bulk crystal, in VASP (1 atoms): 336 s on 16 vCPUs (AMD EPYC).", "PBEsol relaxation of a film, in VASP, 2 runs (3 atoms): 61 to 111 s each on 16 vCPUs (AMD EPYC).", "r²SCAN relaxation of a film, in VASP, 2 runs (3 atoms): 81 to 199 s each on 16 vCPUs (AMD EPYC).", "r²SCAN single point of a film, in VASP, 3 runs (3 atoms): 83 to 135 s each on 16 vCPUs (AMD EPYC, Intel Xeon).", "r²SCAN bands of a film, in VASP (3 atoms): 1,317 s on 16 vCPUs (AMD EPYC).", "r²SCAN single point of a bulk crystal, in VASP (1 atoms): 25 s on 16 vCPUs (Intel Xeon).", "PBEsol bands of a film, in VASP (3 atoms): 613 s on 16 vCPUs (AMD EPYC).", "PBEsol single point of a film, in VASP (3 atoms): 129 s on 16 vCPUs (AMD EPYC).", "PBEsol single point of a bulk crystal, in VASP (1 atoms): 27 s on 16 vCPUs (Intel Xeon).", "RPBE bands of a film, in VASP (3 atoms): 899 s on 16 vCPUs (AMD EPYC).", "RPBE single point of a film, in VASP (3 atoms): 61 s on 16 vCPUs (AMD EPYC).", "RPBE single point of a bulk crystal, in VASP (1 atoms): 15 s on 16 vCPUs (AMD EPYC)."]}